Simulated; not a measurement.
{"material": "ZrS₃ on GaSe", "family": "stacked monolayers of unlike semiconductors", "design": {"first": "GaSe", "second": "ZrS3"}, "what": "The band offsets of one monolayer on another. The barrier for an electron is the second sheet's conduction edge less the first's, and for a hole the first's valence edge less the second's. Where a sheet's two faces are of different elements, the one named last faces the other sheet. A polar sheet's free structure may be given either way up. No sheet's stability was tested. Structures are Cartesian, in Å.", "method": "Each free sheet is relaxed in r²SCAN+rVV10 within its structure type, after a rough relaxation in PBEsol. Its band edges against the vacuum are HSE06's, with r²SCAN's shift by spin–orbit coupling. A slightly strained common cell, relaxed in r²SCAN+rVV10, adds the dipole that joining makes. It stands for a twisted or incommensurate stack, on which the spacing and binding depend. The sheets' mixing of states and screening of each other are left out, as are excitons, and an alloy is one ordered cell. All is in VASP, without spin polarisation.", "check_against_measurements": {"summary": "No barrier for electrons was scored against a measurement in this family. Five between dichalcogenides of Mo, W or Pt were missed by 0.07 eV on average (Baranowski 2017, Li 2021, Catanzaro 2023, Zhao 2024, Zhang 2025). The one that was found for another sheet, from MoS₂ into BN, is converted from two measurements for holes that disagree (Xing 2020, Huberich 2026), and the calculation is 1.3 eV under their mean. The barrier for holes failed its check, mostly through doubtful measurements that it missed by up to 2.8 eV, as from WSe₂ into SnS₂ (Zribi 2019). It was 0.4 to 0.5 eV too small into BN from three dichalcogenides (Ulstrup 2019, Sushko 2020, Magorrian 2022), and 0.4 too large from MoSe₂ into PbI₂ (Xiao 2020). From WS₂ into GaS it is 0.97 eV, against 0.58 for stoichiometric GaS and 0.92 for a sulphur-poor film (Lu 2021). The least change below is a guess from those misses. No binding energy was checked.", "properties": {"barrier for electrons": {"bar": "unchecked", "least_change_taken_as_resolved": "0.6 eV"}}, "failed": {"barrier for holes": "an error in a change of 1.12 eV, against a bar of 0.35 and 1.07 for predicting no change, mostly through three doubtful measurements among nine"}}, "caution": "Some of these results are doubtful; see the notes after them.", "first": {"name": "GaSe", "formula": "GaSe", "structure_type": "like GaSe, with pairs of bonded cations", "edges_against_the_facing_vacuum_eV": {"r2SCAN": {"valence": -6.069, "conduction": -3.491}, "HSE06": {"valence": -6.356, "conduction": -3.353}, "HSE06_with_spin_orbit_shift": {"valence": -6.333, "conduction": -3.35}}, "edges_in_this_cell's_zone": ["0.28 Å⁻¹ from Γ", "Γ"], "gap_eV": 2.983, "least_direct_gap_eV": 3.05, "vacuum_rise_from_far_to_facing_side_eV": 0.0, "before_relaxing": {"symbols": ["Se", "Ga", "Ga", "Se"], "cell": [[3.7268, 0.0, 0.0], [-1.8634, 3.227503, 0.0], [0.0, 0.0, 18.655148]], "positions": [[0.0, 2.151669, 7.0], [0.0, 0.0, 8.107574], [0.0, 0.0, 10.547574], [0.0, 2.151669, 11.655148]]}, "relaxed": {"symbols": ["Se", "Ga", "Ga", "Se"], "cell": [[3.751026, 0.0, 0.0], [-1.875513, 3.248484, 0.0], [0.0, 0.0, 18.760122]], "positions": [[-0.0, 2.165656, 7.0], [-0.0, 0.0, 8.164081], [-0.0, 0.0, 10.596041], [-0.0, 2.165656, 11.760122]]}}, "second": {"name": "ZrS3", "formula": "ZrS3", "structure_type": "chains of trigonal prisms, like ZrSe₃", "edges_against_the_facing_vacuum_eV": {"r2SCAN": {"valence": -6.283, "conduction": -4.78}, "HSE06": {"valence": -6.617, "conduction": -4.6}, "HSE06_with_spin_orbit_shift": {"valence": -6.613, "conduction": -4.6}}, "edges_in_this_cell's_zone": ["0.24 Å⁻¹ from Γ", "Γ"], "gap_eV": 2.013, "least_direct_gap_eV": 2.033, "vacuum_rise_from_far_to_facing_side_eV": -0.0, "before_relaxing": {"symbols": ["Zr", "Zr", "S", "S", "S", "S", "S", "S"], "cell": [[3.676942, 0.0, 0.0], [0.0, 5.219255, 0.0], [0.0, 0.0, 19.914611]], "positions": [[2.757707, 0.743109, 11.330891], [0.919236, 3.323566, 8.58372], [0.919236, 4.903999, 12.865038], [0.919236, 0.728393, 9.471279], [2.757707, 3.338282, 10.443332], [0.919236, 1.761316, 12.914611], [2.757707, 2.305359, 7.0], [2.757707, 4.381931, 7.049573]]}, "relaxed": {"symbols": ["Zr", "Zr", "S", "S", "S", "S", "S", "S"], "cell": [[3.635424, 0.0, 0.0], [0.0, 5.155382, 0.0], [0.0, 0.0, 19.916545]], "positions": [[2.726569, 0.718008, 11.340712], [0.908857, 3.298899, 8.575833], [0.908857, 4.837023, 12.907882], [0.908857, 0.720564, 9.472277], [2.726569, 3.296344, 10.444268], [0.908857, 1.74495, 12.916545], [2.726569, 2.271957, 7.0], [2.726569, 4.335267, 7.008663]]}}, "alignment": "type II, with electrons in ZrS₃ and holes in GaSe, 1.73 eV apart", "barriers_from_first_into_second_eV": {"electron": -1.253, "hole": 0.284}, "stack": {"principal_strains": [[-0.0144, -0.0245], [0.0264, 0.015]], "spacing_A": 3.495, "rigid_binding_meV_per_A2": 14.22, "rise_of_second_sheet_by_the_dipole_eV": -0.003, "before_relaxing": {"symbols": ["Se", "Ga", "Ga", "Se", "Se", "Ga", "Ga", "Se", "Se", "Ga", "Ga", "Se", "Se", "Ga", "Ga", "Se", "Se", "Ga", "Ga", "Se", "Se", "Ga", "Ga", "Se", "Se", "Ga", "Ga", "Se", "Se", "Ga", "Ga", "Se", "Se", "Ga", "Ga", "Se", "Se", "Ga", "Ga", "Se", "Zr", "Zr", "S", "S", "S", "S", "S", "S", "Zr", "Zr", "S", "S", "S", "S", "S", "S", "Zr", "Zr", "S", "S", "S", "S", "S", "S", "Zr", "Zr", "S", "S", "S", "S", "S", "S", "Zr", "Zr", "S", "S", "S", "S", "S", "S", "Zr", "Zr", "S", "S", "S", "S", "S", "S"], "cell": [[6.403314, 0.0, 0.0], [-0.022699, 18.296539, 0.0], [0.0, 0.0, 28.015667]], "positions": [[4.250716, 14.637231, 7.0], [3.181228, 16.466885, 8.164081], [3.181228, 16.466885, 10.596041], [4.250716, 14.637231, 11.760122], [1.051329, 12.807577, 7.0], [-0.01816, 14.637231, 8.164081], [-0.01816, 14.637231, 10.596041], [1.051329, 12.807577, 11.760122], [4.255256, 10.977923, 7.0], [3.185767, 12.807577, 8.164081], [3.185767, 12.807577, 10.596041], [4.255256, 10.977923, 11.760122], [1.055869, 9.14827, 7.0], [-0.01362, 10.977923, 8.164081], [-0.01362, 10.977923, 10.596041], [1.055869, 9.14827, 11.760122], [4.259796, 7.318616, 7.0], [3.190307, 9.14827, 8.164081], [3.190307, 9.14827, 10.596041], [4.259796, 7.318616, 11.760122], [1.060409, 5.488962, 7.0], [-0.00908, 7.318616, 8.164081], [-0.00908, 7.318616, 10.596041], [1.060409, 5.488962, 11.760122], [4.264336, 3.659308, 7.0], [3.194847, 5.488962, 8.164081], [3.194847, 5.488962, 10.596041], [4.264336, 3.659308, 11.760122], [1.064949, 1.829654, 7.0], [-0.00454, 3.659308, 8.164081], [-0.00454, 3.659308, 10.596041], [1.064949, 1.829654, 11.760122], [4.268876, -0.0, 7.0], [3.199387, 1.829654, 8.164081], [3.199387, 1.829654, 10.596041], [4.268876, -0.0, 11.760122], [1.04679, 16.466885, 7.0], [0.0, 0.0, 8.164081], [0.0, 0.0, 10.596041], [1.04679, 16.466885, 11.760122], [3.557036, 12.705344, 16.674955], [0.358031, 12.703451, 19.439834], [1.632792, 11.793646, 15.107785], [4.624482, 14.228544, 18.54339], [5.6939, 11.180251, 17.571399], [5.473469, 13.622616, 15.099122], [4.844913, 11.786179, 21.015667], [6.554935, 10.565725, 21.007004], [1.426382, 9.655921, 16.674955], [4.630691, 9.654028, 19.439834], [5.905452, 8.744223, 15.107785], [2.493827, 11.17912, 18.54339], [3.563246, 8.130828, 17.571399], [3.342814, 10.573193, 15.099122], [2.714258, 8.736755, 21.015667], [4.424281, 7.516302, 21.007004], [5.699041, 6.606498, 16.674955], [2.500036, 6.604605, 19.439834], [3.774797, 5.6948, 15.107785], [0.363173, 8.129697, 18.54339], [1.432591, 5.081404, 17.571399], [1.21216, 7.52377, 15.099122], [0.583603, 5.687332, 21.015667], [2.293626, 4.466878, 21.007004], [3.568386, 3.557074, 16.674955], [0.369381, 3.555182, 19.439834], [1.644142, 2.645377, 15.107785], [4.635832, 5.080274, 18.54339], [5.70525, 2.031981, 17.571399], [5.484819, 4.474347, 15.099122], [4.856262, 2.637909, 21.015667], [6.566285, 1.417455, 21.007004], [1.437731, 0.507651, 16.674955], [4.64204, 0.505758, 19.439834], [5.894102, 17.892493, 15.107785], [2.505177, 2.030851, 18.54339], [3.551896, 17.279097, 17.571399], [3.354164, 1.424924, 15.099122], [2.702908, 17.885025, 21.015667], [4.412931, 16.664571, 21.007004], [5.687691, 15.754767, 16.674955], [2.488686, 15.752874, 19.439834], [3.763447, 14.843069, 15.107785], [0.351823, 17.277967, 18.54339], [1.421241, 14.229674, 17.571399], [1.20081, 16.672039, 15.099122], [0.572253, 14.835602, 21.015667], [2.282276, 13.615148, 21.007004]]}, "relaxed": {"symbols": ["Se", "Ga", "Ga", "Se", "Se", "Ga", "Ga", "Se", "Se", "Ga", "Ga", "Se", "Se", "Ga", "Ga", "Se", "Se", "Ga", "Ga", "Se", "Se", "Ga", "Ga", "Se", "Se", "Ga", "Ga", "Se", "Se", "Ga", "Ga", "Se", "Se", "Ga", "Ga", "Se", "Se", "Ga", "Ga", "Se", "Zr", "Zr", "S", "S", "S", "S", "S", "S", "Zr", "Zr", "S", "S", "S", "S", "S", "S", "Zr", "Zr", "S", "S", "S", "S", "S", "S", "Zr", "Zr", "S", "S", "S", "S", "S", "S", "Zr", "Zr", "S", "S", "S", "S", "S", "S", "Zr", "Zr", "S", "S", "S", "S", "S", "S"], "cell": [[6.403314, 0.0, 0.0], [-0.022699, 18.296539, 0.0], [0.0, 0.0, 28.163426]], "positions": [[4.25194, 14.63667, 7.000765], [3.174593, 16.459751, 8.20095], [3.177811, 16.46468, 10.630673], [4.258044, 14.638813, 11.821069], [1.053997, 12.810081, 7.0], [6.376013, 14.634769, 8.198567], [6.380395, 14.632297, 10.62597], [1.056463, 12.817152, 11.836475], [4.257123, 10.981417, 7.007621], [3.175926, 12.811196, 8.202012], [3.177437, 12.809749, 10.634117], [4.264893, 10.986856, 11.833246], [1.057235, 9.148733, 7.013876], [6.384449, 10.98716, 8.203655], [6.388353, 10.987334, 10.637389], [1.061952, 9.156374, 11.837076], [4.261695, 7.317173, 7.010171], [3.187749, 9.149774, 8.205661], [3.190821, 9.150248, 10.641787], [4.262912, 7.321066, 11.848294], [1.062778, 5.488509, 7.006352], [6.38843, 7.311715, 8.208594], [6.38982, 7.311834, 10.649049], [1.0635, 5.48743, 11.857321], [4.266638, 3.66362, 7.005178], [3.185785, 5.486702, 8.208519], [3.185524, 5.487713, 10.649338], [4.261575, 3.658013, 11.849083], [1.065857, 1.835118, 7.008322], [6.389, 3.662763, 8.208345], [6.389258, 3.664137, 10.649284], [1.062875, 1.823668, 11.834264], [4.268534, 0.002465, 7.010162], [3.1929, 1.837736, 8.20492], [3.192992, 1.833872, 10.640292], [4.268867, -0.002436, 11.831752], [1.047979, 16.466492, 7.004647], [-0.004374, -9.5e-05, 8.200096], [-0.007615, -0.000519, 10.629256], [1.046622, 16.46456, 11.817293], [3.559956, 12.701132, 16.882768], [0.359877, 12.702698, 19.6105], [1.645333, 11.766404, 15.336459], [4.629997, 14.226707, 18.725852], [5.695218, 11.178769, 17.765985], [5.459156, 13.645411, 15.310492], [4.854779, 11.765936, 21.163426], [0.142718, 10.583688, 21.157146], [1.42383, 9.653222, 16.882661], [4.632091, 9.653132, 19.60906], [5.916003, 8.723565, 15.324442], [2.495484, 11.178758, 18.725976], [3.564454, 8.127805, 17.76568], [3.332188, 10.57868, 15.341051], [2.724432, 8.717125, 21.162948], [4.415493, 7.534702, 21.157239], [5.698837, 6.607383, 16.875556], [2.501902, 6.603724, 19.609071], [3.783339, 5.666366, 15.32535], [0.364869, 8.127165, 18.723683], [1.434254, 5.080521, 17.765755], [1.204123, 7.543536, 15.321537], [0.593659, 5.667357, 21.163231], [2.28479, 4.4851, 21.156967], [3.574205, 3.556936, 16.880173], [0.371408, 3.555128, 19.608582], [1.657591, 2.638419, 15.347092], [4.639517, 5.081517, 18.723058], [5.70644, 2.029737, 17.765356], [5.481757, 4.496163, 15.325185], [4.866607, 2.61873, 21.163148], [0.15441, 1.43623, 21.157275], [1.437928, 0.512777, 16.88261], [4.644101, 0.505182, 19.610716], [5.917379, 17.867355, 15.314856], [2.51044, 2.030443, 18.725118], [3.554367, 17.279067, 17.766774], [3.341068, 1.446397, 15.315014], [2.712652, 17.864908, 21.163213], [4.403878, 16.682641, 21.157342], [5.687981, 15.755768, 16.882896], [2.490512, 15.752295, 19.608969], [3.766533, 14.823991, 15.35507], [0.352115, 17.279506, 18.726395], [1.421846, 14.226395, 17.766969], [1.2052, 16.686924, 15.361903], [0.58268, 14.816203, 21.163228], [2.273731, 13.633735, 21.157189]]}}, "notes_on_the_results": {"warnings": ["One barrier is too near zero for this method to settle the type of alignment."]}, "run_times": ["r²SCAN+rVV10 relaxation of a free sheet in VASP, on 9×9 k-points (4 atoms): 320 s on 16 vCPUs (AMD EPYC).", "r²SCAN and HSE06 bands of a free sheet in VASP, on 12×12 k-points (4 atoms): 232 s on 16 vCPUs (AMD EPYC).", "r²SCAN bands of a free sheet with spin–orbit coupling in VASP, on 24×24 k-points (4 atoms): 278 s on 16 vCPUs (AMD EPYC).", "r²SCAN+rVV10 relaxation of a free sheet in VASP, on 9×6 k-points (8 atoms): 1,529 s on 16 vCPUs (AMD EPYC).", "r²SCAN and HSE06 bands of a free sheet in VASP, on 14×10 k-points (8 atoms): 818 s on 60 vCPUs (Intel Xeon).", "r²SCAN bands of a free sheet with spin–orbit coupling in VASP, on 14×10 k-points (8 atoms): 204 s on 60 vCPUs (Intel Xeon).", "r²SCAN+rVV10 search for the stack's spacing in VASP, on 4×2 k-points (88 atoms): 2,462 s on 60 vCPUs (AMD EPYC).", "r²SCAN+rVV10 relaxation of the stack in VASP, on 4×2 k-points (88 atoms): 3,374 s on 60 vCPUs (AMD EPYC).", "r²SCAN+rVV10 energy and dipole of the stack in VASP, on 4×2 k-points (88 atoms): 1,034 s on 60 vCPUs (Intel Xeon).", "r²SCAN+rVV10 energy and dipole of the stack's lower sheet in VASP, on 4×2 k-points (40 atoms): 1,065 s on 60 vCPUs (Intel Xeon).", "r²SCAN+rVV10 energy and dipole of the stack's upper sheet in VASP, on 4×2 k-points (48 atoms): 466 s on 60 vCPUs (AMD EPYC)."]}